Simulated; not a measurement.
{"formula": "AgGaSe2", "space_group": "I-42d", "property": "core-level shift in X-ray photoemission", "of": {"line": "Ag 3d", "reference": "silver, in space group 225"}, "method": {"name": "r²SCAN without spin–orbit coupling, with a core electron taken out of one atom in a supercell of 64 atoms, and the valence electrons relaxed (ΔSCF). Our own script subtracts the reference crystal's result", "program": "VASP 6.6.1, with our DFT code and pydefect 0.10.1 for a charged supercell's images", "known_error": "In our tests on 31 lines of mostly covalent crystals with a gap and no oxygen or halogen, it missed the measured shifts by 0.3 eV on average, usually too high, and by about 0.9 in diamond, AlN and ZnS, while in ionic oxides most shifts were about 1 eV too high."}, "notes": ["The hole leaves the supercell charged. The screening part includes a correction of +0.23 eV for its periodic images, with the electrons' permittivity of 7.7 to 7.8 that our DFT code gives in r²SCAN.", "Counted from the valence band's top, as the known error's measurements of such crystals are too, a shift tells as much of that top as of the atom's charge. Counted from the Fermi level, as most spectra are, the line would lie higher by up to that top's real distance from the conduction band. The top is r²SCAN's, whose error differs between kinds of state, so a small shift between two crystals with unlike tops may be the functional's.", "A positive shift is a higher binding energy than the reference's. The initial-state part is from the level's depth in the ground state, and the screening part is positive where the hole is screened less well than in the reference. Satellites, vibrations and surfaces are left out.", "The level's depth is from the crystal's own cell, and the screening part from two runs of the supercell with the same settings, with the hole and without. There the hole's atom is a species of its own, and the others may have softer PAW files.", "The reference was calculated at its measured structure.", "The remaining notes are on the crystal's structure and ground state.", "r²SCAN puts Cu's and Ag's filled d levels too high, so such a compound's gap is typically 0.6 to 1.1 eV too narrow, and can close."], "structure": {"cell": {"a": 6.016, "c": 10.995}, "sites": [["Ag", "4a", 0, 0, 0], ["Ga", "4b", 0, 0, 0.5], ["Se", "8d", 0.2823, 0.25, 0.125]], "relaxed_in": "r²SCAN", "starting_structure": "a measured one from the Crystallography Open Database"}, "values": {"binding_energy_from_the_valence_band_top_eV": 367.46, "binding_energy_shift_eV": -0.84, "initial_state_part_eV": -1.74, "screening_part_eV": 0.9, "counted_from": "the valence band's top", "reference_counted_from": "the Fermi level"}, "ground_state": {"method": "r²SCAN", "program": "our DFT code", "energy_above_hull_meV_per_atom": 0, "magnetic_order": "none"}, "run_times": {"this_property": ["Our DFT code, r²SCAN DFPT permittivity and Born charges with their ground state (8 atoms, 200 k-points, further k-points of its own for the field's response): 35 s on 16 vCPUs (AMD EPYC).", "pydefect, image-charge correction: 2 s on 4 vCPUs (AMD EPYC).", "Its runs, timed or not, include those on its reference."]}}